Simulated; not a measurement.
{"formula": "Ag2WO4", "space_group": "Fd-3m", "property": "relaxed structure and ground state", "method": {"name": "r²SCAN+D4", "program": "dft", "in_general": "The crystal is relaxed with density functional theory in a plane-wave PAW code, using r²SCAN+D4, with spin. That is r²SCAN, a meta-GGA functional, with the D4 correction for dispersion forces. DFT starts from a learned potential's guess (PET-MAD or PET-OMat) where that lies near the starting structure, and from the starting structure too where the guess goes far. A few collinear magnetic orders are tried wherever a moment survives, and the relaxation keeps the starting symmetry unless such an order lowers it. All this is at 0 K, for perfectly ordered crystals, without zero-point energy, spin–orbit coupling or a Hubbard U. D4 adds an attraction between pairs of atoms, whose strength goes by their elements, their numbers of neighbours and their estimated charges, and a term for triples. For many elements the pairs' strength can change abruptly with the number of neighbours, which put steps of up to 40 meV per atom in the energies of their measured crystals as we scaled the cells. Such steps turned up with Be, Na, Mg, K, Ca, Cr, Mn, Fe, Co, Ni, Rb, Sr, Tc, Ru, Pd, In, Sn, Cs, Ba, Eu, Re, Os, Tl and Pb, though seldom with some of them. Smaller ones, of up to about 7 meV per atom, also turned up with some of the other elements, most often Mo and W."}, "values": {"volume_Å3_per_atom": 14.39, "density_g_per_cm3": 7.64, "formation_energy_eV_per_atom": -1.413, "band_gap_eV": 2.11, "least_direct_gap_eV": 2.11, "magnetic_order": "none"}, "structure": {"origin_choice": 2, "cell": {"a": 9.305}, "sites": [["Ag", "16c", 0, 0, 0], ["W", "8b", 0.375, 0.375, 0.375], ["O", "32e", 0.2643, 0.2643, 0.2643]], "relaxed_in": "r²SCAN+D4", "starting_structure": "a calculated one from the Open Quantum Materials Database", "before_relaxation": {"space_group": "Fd-3m", "origin_choice": 2, "cell": {"a": 9.34}, "sites": [["Ag", "16c", 0, 0, 0], ["W", "8b", 0.375, 0.375, 0.375], ["O", "32e", 0.2635, 0.2635, 0.2635]]}}, "notes_on_the_results": {"notes": ["Relaxed Ag₂WO₄: space group Fd-3m, 14 atoms in the primitive cell, 14.39 Å³ per atom, 7.64 g/cm³", "Neighbours: Ag has 6 O at 2.47 Å [AgO₆ octahedron, angles 84 to 96°]. W has 4 O at 1.78 Å [WO₄ tetrahedron]. O has 1 W at 1.78 Å and 3 Ag at 2.47 Å. The shortest Ag–Ag distance is 3.29 Å and Ag–W 3.86 Å.", "Formation energy: −1.413 eV per atom, from fcc Ag (space group Fm-3m), bcc W (space group Im-3m) and O₂ molecules.", "Magnetism: no moments survive from a start with parallel spins.", "Band gap (r²SCAN+D4): 2.11 eV, direct, at Γ."]}, "run_times": {"this_calculation": ["The learned potential PET-MAD, first guess at the structure, which DFT may not use (14 atoms): 17 s on 4 vCPUs (AMD EPYC).", "r²SCAN+D4 single point, 2 runs (14 atoms): 7 s (6×6×6 k-mesh) and 9 s (4×4×4 k-mesh, spin-polarised) on 4 vCPUs (AMD EPYC).", "r²SCAN+D4 relaxation (14 atoms, 4×4×4 k-mesh, 5 steps): 11 s on 4 vCPUs (AMD EPYC).", "r²SCAN+D4 single point with band energies, 2 runs (14 atoms, 4×4×4 k-mesh): 4 s (bands at 2 k-points) and 10 s (bands at 32 k-points) on 4 vCPUs (AMD EPYC).", "Together these used 3.9 vCPU-minutes."]}}